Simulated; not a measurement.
{"formula": "C13H11ClCuN3", "space_group": "Cmc2_1", "property": "point defect", "of": {"defect": "C vacancy", "site": ["C", "8b", 0.1789, 0.4867, 0.2321]}, "method": {"name": "HSE06 supercell at one k-point, with the atoms held where r²SCAN+rVV10 left them after a search in PBEsol, and corrected for its size", "program": "VASP 6.6.1, with our DFT code for the band gap and the permittivities, and pydefect 0.10.1 for the correction"}, "notes": ["VASP then ran HSE06 on one of the defect's structures and on the perfect cell, with the atoms held. Those are the states that were stable in r²SCAN or might become so, and the hybrid hasn't tested any other charge. The valence-band top is the perfect cell's highest level, moved by r²SCAN's step from its k-point to the true top, and the gap of 2.5 eV is HSE06's by our DFT code.", "Only the nearest neighbours are listed, so longer bonds may be left out.", "The remaining notes are on the crystal's structure and ground state.", "r²SCAN binds monovalent Cu in halides too weakly against divalent Cu and the metal, by 0.3 to 0.5 eV for each Cu atom in our tests against measurement. So it makes the real CuCl, CuBr and CuI unstable, and halides with less Cu too stable.", "r²SCAN+rVV10 puts Cu's and Ag's filled d levels too high, so such a compound's gap is typically 0.6 to 1.1 eV too narrow, and can close."], "caution": "Some of these results are doubtful; see the notes after them.", "structure": {"cell": {"a": 13.833, "b": 11.519, "c": 7.121}, "sites": [["Cu", "4a", 0, 0.1105, 0.0022], ["C", "4a", 0, 0.4906, 0.2332], ["C", "8b", 0.0852, 0.3202, 0.1176], ["C", "8b", 0.0874, 0.4351, 0.196], ["C", "8b", 0.1724, 0.263, 0.0785], ["C", "8b", 0.1789, 0.4867, 0.2321], ["C", "8b", 0.2371, 0.0699, 0.6915], ["C", "8b", 0.2392, 0.1837, 0.6115], ["N", "4a", 0, 0.2661, 0.0797], ["N", "8b", 0.1537, 0.2384, 0.5751], ["H", "4a", 0, 0.4219, 0.7903], ["H", "8b", 0.0964, 0.1861, 0.5489], ["H", "8b", 0.157, 0.3093, 0.4917], ["H", "8b", 0.1699, 0.1766, 0.0172], ["H", "8b", 0.1676, 0.0297, 0.7197], ["H", "8b", 0.1805, 0.4268, 0.7925], ["Cl", "4a", 0, 0.054, 0.3749]], "relaxed_in": "r²SCAN+rVV10", "starting_structure": "a measured one from the Crystallography Open Database"}, "values": {"host_band_gap_eV": 2.47, "stable_charges": [0], "transition_levels": []}, "ground_state": {"method": "r²SCAN+rVV10", "program": "our DFT code", "energy_above_hull_meV_per_atom": 166, "magnetic_order": "none"}, "notes_on_the_results": {"notes": ["Charges from +2 to −2 were calculated, in a supercell of 116 atoms whose images lie 11.5 Å apart. There, at one mean-value k-point, away from Γ, VASP relaxed nine defect structures with PBEsol, and then, with r²SCAN+rVV10, the best at each charge that the defect held. A relaxation stops, often at its first step in the second functional, once it is predicted to gain under 4 meV more in the first or 8 meV in the second, and that gain is counted. One that runs out of steps may have up to 50 meV left. The size correction (after Kumagai and Oba) uses a static permittivity of 3.7 to 7.7 by axis. Of three sites it is on the one that is lowest at a charge of 0, by 1.09 and 3.94 eV in PBEsol. Its other charges were started only there, and on another site its levels may differ. Of the seven sites that C has, only three were calculated.", "The defect is neutral at every Fermi level, with no level found in the gap. No positive state was found to be stable in the gap. No negative state was found to be stable in the gap.", "Counting from the valence-band top, the study from r²SCAN+rVV10's energies, in the same gap, has no level in the gap.", "At a charge of 0, one H atom nearby moves 1.7 Å, and then has 1 C at 1.10 Å, while 3 other H atoms move 1.1 to 1.4 Å, and 3 atoms have between them formed 1 C–H bond of 1.10 Å and 1 C–C bond of 1.51 Å.", "HSE06 often makes so wide a gap too narrow, by a few tenths of an eV or, in the widest, by over 2 eV, so levels may lie further from one edge or both than is given, and one just inside the true gap may be missed.", "The remaining notes are on the crystal's structure and ground state.", "Its volume ends 5% smaller than in the measured structure from which it began. The calculation leaves out thermal and zero-point expansion."], "on_the_method": {"known_error": "This sort of defect wasn't checked systematically, but donors' levels deeper than 0.1 eV were 0.3 eV from measured ones on average, and anion vacancies' 0.5 eV."}}, "run_times": {"this_property": ["Our DFT code, r²SCAN single point (58 atoms, 16 k-points): 22 s on 4 vCPUs (AMD EPYC).", "Our DFT code, r²SCAN single point (58 atoms, 64 k-points): 21 s on 16 vCPUs (AMD EPYC).", "Our DFT code, r²SCAN single point with band energies, 2 runs (58 atoms, 16 k-points): 21 s (bands at 23 k-points) and 37 s (bands at 47 k-points) on 16 vCPUs (AMD EPYC).", "Our DFT code, HSE06 single point with band energies (58 atoms, 36 k-points, bands at 3 k-points): 4.4 min on 32 vCPUs (Intel Xeon).", "Our DFT code, r²SCAN single point with band energies (58 atoms, 36 k-points, bands at 4 k-points): 17 s on 16 vCPUs (Intel Xeon).", "Our DFT code, r²SCAN DFPT Γ-point phonons, permittivity and Born charges with their ground state (58 atoms, 32 k-points, further k-points of its own for the field's response): 3.2 min on 16 vCPUs (Intel Xeon).", "pydefect, finite-size charge corrections, 7 runs: 2 to 3 s each on 4 vCPUs, summing to 16 s.", "Its runs, timed or not, include those on the perfect crystal, and the semilocal search for the defect's structures."]}}